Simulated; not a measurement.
{"film": "amorphous Si₃N₄", "guest": "Y", "method": "Plane-wave PAW DFT in our DFT code, at Γ, in fixed periodic cells with one added atom of the guest. Many starts were proposed by a learned potential, and r²SCAN found every structure here, with a cutoff of 330 eV, coarse grids and a held total spin. Energies are single points at those structures, with a free spin and the program's search for lower electronic states, in r²SCAN, r²SCAN+rVV10 and PBEsol at 570 eV, and in HSE06 and DD-PBE0 at 510 eV. (The cutoffs are smooth, and the program's warnings quote their upper ends, 10% higher.) Another method may prefer another site, spin or path than r²SCAN's. DD-PBE0 is PBE0 with 1/ε∞ of exact exchange, here 0.24. A full shell with a wide gap was tested for a magnetic state only in r²SCAN. There is no spin–orbit coupling, and no thermal or zero-point term. A cell's highest filled and lowest empty Kohn–Sham levels are given where they lie at the guest, shifted for its images, which can put them outside the gap.", "cells": "The film is modelled by 6 periodic cells, with no surface, which were chosen from 32 for a low energy, a wide gap and few dangling bonds. First learned NEP potentials quenched them from the melt at a median rate of about 20 K/ps and a chosen density, with springs against gas molecules, and the learned PET-MAD-S 1.6 annealed those. r²SCAN, in an earlier build of our DFT code, then aged each by keeping whichever of over 100 local disturbances lowered it, and r²SCAN+rVV10 relaxed it to zero stress. This record uses 4 of them.", "check_against_measurements": "We found no measured energy of solution or charge level to check these against. Ten ions' bonds in silica, two silicate glasses and As₂Se₃ were a mean of 3.7% from those in X-ray absorption, and mostly too long, which missed our mark of 3%. The measured ions have compensating charges nearby, which these lack, and six are in a glass of another composition.", "known_errors": "Cells scatter by a median 0.14 eV, and in 10 trials another seed's first search moved the stablest energy by a mean of 0.15 eV (each about 6% of a typical one), and at worst by 0.65 eV. In cells four times as large, 9 energies at charge +1 moved by a mean of 0.02 eV (about 1%), 16 at +2 by 0.10 eV (2%), and 10 at higher charges by 0.25 eV (5%), and at worst by 0.53 eV. About a tenth of charged sites have a potential that is centred away from the guest, and can be further off. VASP's r²SCAN, at the same structures, differed from 21 energies of solution by a mean of 0.04 eV (1.5%). A search twice as hard found a site over 0.1 eV lower for 16 of 81 charges, and ended that much higher for 3. Real films have rarer and deeper sites, and other defects, than a few small cells do, and their density may differ.", "film_alone": {"atoms_in_a_cell": {"N": 64, "Si": 48}, "density_g_per_cm3": 3.08, "r²SCAN_permittivity_at_Γ_as_a_median_of_three_cells": {"static": 8.44, "optical": 4.11}, "gap_at_Γ_eV": {"r²SCAN": 3.44, "r²SCAN+rVV10": 3.4, "PBEsol": 2.91, "HSE06": 4.31, "DD-PBE0": 4.98}, "flaws_summed_over_these_cells": {"N with 4 bonds": 14, "N with 2 bonds": 8, "Si with 5 bonds": 6}}, "definitions": "An energy of solution is that of moving one atom from its own crystal (hcp Y, relaxed in each semilocal method on a dense mesh), or from the vacuum, to the lowest site found in a cell. Any electrons go to or from the middle of that method's gap. A real contact sets another Fermi level, and each eV higher adds the charge × 1 eV, so a negative energy needn't mean that the metal dissolves. A charge is the whole cell's, and needn't be the guest's oxidation state. Its images are corrected by Kumagai and Oba's scheme. Charges from 0 to +3 were tried. A learned potential relaxed over 100 starts in a cell, in its voids and its bonds, and at each charge r²SCAN relaxed the lowest few and some others. In cell 2 r²SCAN also started from low sites found there for Be. The guest replaces no atom, so a slow reaction with the film could end lower. A charge has values only if r²SCAN leaves no loose electron, hole or spin in the film in at least half of the cells, though the film's own bonds may take up or give a pair of electrons. A level under 0 or over the gap lies in a band. Two of the film's atoms count as bonded up to 0.33 Å over their covalent radii's sum, unless both are Si, Ge, B or P and they share two or more N, O or C neighbours. A bond is listed as broken or made only if their distance also changes by over 0.5 Å, and a metal's contacts with metals, Si or Ge aren't listed.", "stablest_charge_at_mid-gap": {"r²SCAN": "+1", "r²SCAN+rVV10": "+1", "PBEsol": "+1", "HSE06": "+1", "DD-PBE0": "+1"}, "its_mean_energy_of_solution_eV": {"from_its_crystal": {"r²SCAN": -1.95, "r²SCAN+rVV10": -2.22, "PBEsol": -2.0}, "from_the_free_atom": {"r²SCAN": -6.06, "r²SCAN+rVV10": -6.56, "PBEsol": -6.61, "HSE06": -5.96, "DD-PBE0": -5.98}}, "references'_moments_μB": {"the_free_atom": 1.0, "an_atom_of_its_crystal": {"r²SCAN": 0.7, "r²SCAN+rVV10": 0.6, "PBEsol": 0.0}}, "mean_charge_levels_over_the_valence_edge_eV": {"r²SCAN": {"+3/+1": 0.85, "+1/0": 2.47}, "r²SCAN+rVV10": {"+3/+1": 0.83, "+1/0": 2.47}, "PBEsol": {"+3/+1": 0.67, "+1/0": 2.31}, "HSE06": {"+3/+1": 1.52, "+1/0": 3.14}, "DD-PBE0": {"+3/+1": 1.85, "+1/0": 3.48}}, "methods_agree_on": {"the_stablest_charge": true, "the_sign_from_its_crystal": true, "the_sign_from_the_free_atom": true}, "by_charge": {"0": {"mean_from_its_crystal_eV": {"r²SCAN": -1.2, "r²SCAN+rVV10": -1.46, "PBEsol": -1.14}, "mean_from_the_free_atom_eV": {"r²SCAN": -5.31, "r²SCAN+rVV10": -5.79, "PBEsol": -5.75, "HSE06": -4.97, "DD-PBE0": -4.99}, "r²SCAN_lowest_sites": {"cell 1": {"from_its_crystal_eV": -0.83, "film's_bonds_changed": {"broken": {"Si–N": 3}, "made": {"Si–N": 1, "Si–Si": 1}}, "neighbours_Å": "N 2.20, N 2.42, N 2.50, N 2.74, N 2.77, N 2.98", "cell's_moment_μB": 1.0, "guest's_Hirshfeld_moment_μB": 0.31, "atoms_within_3.6_Å_of_the_guest_xyz": "N 1.66 1.44 -0.10; N -1.51 1.83 -0.47; N -0.42 0.49 -2.41; N 1.96 -1.56 1.12; N 0.27 1.89 2.01; Si -2.61 1.11 0.63; N -1.73 -2.39 -0.37; Si 1.21 2.79 0.81; Si -1.81 1.56 -2.21; N 0.58 -0.48 3.30; Si 3.09 1.10 -0.90; Si 1.21 1.31 -2.94; N -0.39 -2.68 2.16; Si 1.09 -1.98 2.65; N 2.56 0.31 -2.37; N 0.92 -1.72 -2.92; Si 1.35 1.04 3.13; Si -0.66 -3.44 0.64; Si 2.29 -2.74 -0.12; N -3.56 -0.37 0.16"}, "cell 2": {"from_its_crystal_eV": -0.99, "film's_bonds_changed": {"broken": {"Si–N": 7}, "made": {"Si–N": 4, "Si–Si": 1}}, "neighbours_Å": "N 2.20, N 2.27, N 2.37, N 2.48, N 2.56, N 2.96", "cell's_moment_μB": 1.0, "guest's_Hirshfeld_moment_μB": 0.17, "atoms_within_3.6_Å_of_the_guest_xyz": "N -1.11 1.40 1.28; N -2.10 -0.77 0.34; N 0.69 -2.10 -0.85; N 1.89 1.58 -0.29; N 0.88 0.17 -2.40; Si -2.63 0.64 1.09; Si 1.69 -1.37 -1.95; N 0.18 -1.83 2.32; Si 3.11 -0.03 0.22; Si 1.97 1.54 -2.02; N -0.90 2.69 -1.54; Si -0.51 -3.26 -0.56; Si -1.12 -2.89 1.56; Si 1.77 3.08 0.50"}, "cell 3": {"from_its_crystal_eV": -1.48, "film's_bonds_changed": {"broken": {"Si–N": 1}, "made": {"Si–Si": 1}}, "neighbours_Å": "N 2.31, N 2.39, N 2.54, N 2.58, N 2.93, N 2.95, N 3.19, Si 3.37", "guest's_Bader_charge_e": 1.82, "cell's_moment_μB": 1.0, "guest's_Hirshfeld_moment_μB": 0.41, "highest_filled_level": {"over_the_film's_valence_edge_eV": 2.09, "share_on_the_guest": 0.39}, "atoms_within_3.6_Å_of_the_guest_xyz": "N 1.28 -1.39 1.33; N -0.76 -0.40 -2.23; N -2.29 -1.10 -0.10; N -0.91 -0.17 2.41; Si 0.02 -1.64 2.40; N 1.62 1.48 -1.94; N -1.19 1.88 -1.94; Si 0.21 1.09 -2.87; N 1.32 -2.13 -1.98; Si 0.08 1.37 2.90; N 2.96 1.22 0.21; Si -0.27 -2.02 -2.52; Si -1.88 -2.69 -0.16; Si -2.15 0.55 -2.53; Si 2.03 2.52 0.95; N -0.79 -3.04 1.44; N 0.64 3.39 0.29; N 1.74 1.80 2.50; N -3.19 0.98 1.22; Si 3.14 0.84 -1.45; Si -3.56 -0.03 -0.16"}, "cell 4": {"from_its_crystal_eV": -1.49, "film's_bonds_changed": {"broken": {"Si–N": 7}, "made": {"Si–N": 6, "Si–Si": 1}}, "neighbours_Å": "N 2.29, N 2.30, N 2.37, N 2.70, Si 2.71, N 2.72, N 2.73", "guest's_Bader_charge_e": 1.86, "cell's_moment_μB": 1.0, "guest's_Hirshfeld_moment_μB": 0.31, "highest_filled_level": {"over_the_film's_valence_edge_eV": 2.34, "share_on_the_guest": 0.27}, "atoms_within_3.6_Å_of_the_guest_xyz": "N -1.82 0.59 -1.25; N 1.73 1.17 0.96; N 0.81 -2.18 0.45; N 1.86 0.94 -1.72; Si -1.18 -2.43 0.19; N 0.43 -0.57 2.63; N -2.06 0.58 1.70; Si -1.81 -1.30 -1.79; Si 1.13 1.02 2.50; Si -2.72 1.12 0.13; Si 2.41 1.87 -0.35; Si 1.36 -1.91 2.06; Si 1.62 -2.73 -0.93; N 1.62 -1.69 -2.35; N -2.10 2.68 0.60; Si -1.69 2.25 2.21; Si -1.78 1.73 -2.58; N -1.20 -3.04 -1.51"}}}, "+1": {"mean_from_its_crystal_eV": {"r²SCAN": -1.95, "r²SCAN+rVV10": -2.22, "PBEsol": -2.0}, "mean_from_the_free_atom_eV": {"r²SCAN": -6.06, "r²SCAN+rVV10": -6.56, "PBEsol": -6.61, "HSE06": -5.96, "DD-PBE0": -5.98}, "r²SCAN_lowest_sites": {"cell 1": {"from_its_crystal_eV": -1.24, "charge_correction_in_that_eV": 0.32, "film's_bonds_changed": {"broken": {"Si–N": 1}}, "neighbours_Å": "N 2.36, N 2.56, Si 2.61, N 2.65, N 2.66, N 2.78, N 2.80, N 3.05", "guest's_Bader_charge_e": 1.95, "cell's_moment_μB": 0, "highest_filled_level": {"over_the_film's_valence_edge_eV": 0.02, "share_on_the_guest": 0.2}, "lowest_empty_level": {"over_the_film's_valence_edge_eV": 2.69, "share_on_the_guest": 0.47}, "atoms_within_3.6_Å_of_the_guest_xyz": "N 1.46 1.72 -0.69; N 2.02 -1.29 0.89; Si -2.29 1.05 0.70; N -0.46 0.66 -2.53; N -1.58 2.05 -0.61; N 0.36 2.12 1.77; N -1.73 -2.12 -0.59; Si 1.15 1.32 -2.41; N -0.35 -2.35 1.91; Si 1.17 -1.72 2.44; N 0.69 -0.23 3.16; Si -0.64 -3.15 0.41; Si 1.15 3.03 0.49; Si -1.86 1.76 -2.31; Si 2.34 -2.50 -0.39; Si 1.42 1.32 2.95; N 2.57 0.32 -2.42; N -3.55 -0.05 -0.03; N 0.83 -3.45 -0.41"}, "cell 2": {"from_its_crystal_eV": -1.85, "charge_correction_in_that_eV": 0.19, "film's_bonds_changed": {"broken": {"Si–N": 6}, "made": {"Si–N": 4, "Si–Si": 1}}, "neighbours_Å": "N 2.18, N 2.21, N 2.38, N 2.44, N 2.64, N 2.80, N 3.13", "cell's_moment_μB": 0, "atoms_within_3.6_Å_of_the_guest_xyz": "N -1.85 -0.87 0.75; N -0.73 1.24 1.67; N 1.01 -2.12 -0.40; N 1.29 0.05 -2.07; N 2.31 1.25 0.20; N -0.56 2.51 -1.10; Si -2.30 0.53 1.54; Si 2.04 -1.50 -1.54; N -1.45 -0.82 -2.65; Si 2.38 1.36 -1.60; Si 0.05 -0.05 -3.31; Si -0.16 -3.35 -0.12; Si -2.34 2.32 -0.97; N -3.13 1.40 0.29; N 0.50 -1.99 2.78; N -1.73 -2.96 -0.80; Si -2.75 -2.22 0.35"}, "cell 3": {"from_its_crystal_eV": -2.16, "charge_correction_in_that_eV": 0.31, "film's_bonds_changed": {"broken": {"Si–N": 1}, "made": {"Si–Si": 1}}, "neighbours_Å": "N 2.34, N 2.42, N 2.55, N 2.60, N 2.67, N 2.78, N 3.14, N 3.20, Si 3.32", "guest's_Bader_charge_e": 2.17, "cell's_moment_μB": 0, "lowest_empty_level": {"over_the_film's_valence_edge_eV": 2.61, "share_on_the_guest": 0.45}, "atoms_within_3.6_Å_of_the_guest_xyz": "N -0.69 -0.65 -2.14; N 1.31 -1.57 1.29; N -2.19 -1.30 -0.03; N -0.83 -0.33 2.44; N -1.14 1.60 -1.80; N 1.66 1.23 -1.86; Si 0.26 0.86 -2.81; Si 0.08 -1.83 2.39; N 0.66 3.05 0.34; N 3.02 1.02 0.27; Si -2.10 0.30 -2.46; Si 0.10 1.16 3.06; Si 2.12 2.34 1.01; Si -0.21 -2.27 -2.48; N 1.38 -2.39 -1.94; N 1.73 1.53 2.50; Si -1.83 -2.90 -0.11; N -3.14 0.77 1.27; Si -3.51 -0.26 -0.11; Si 3.20 0.60 -1.39"}, "cell 4": {"from_its_crystal_eV": -2.56, "charge_correction_in_that_eV": 0.31, "film's_bonds_changed": {"broken": {"Si–N": 7}, "made": {"Si–N": 6, "Si–Si": 1}}, "neighbours_Å": "N 2.23, N 2.30, N 2.35, N 2.36, N 2.68, N 3.18", "guest's_Bader_charge_e": 2.04, "cell's_moment_μB": 0, "atoms_within_3.6_Å_of_the_guest_xyz": "N 1.33 1.20 1.33; N -2.07 0.61 -0.79; N 1.65 1.05 -1.30; N 0.48 -2.13 0.92; N 1.25 -1.56 -1.78; Si -2.20 -1.25 -1.32; Si -1.44 -2.43 0.58; Si 2.15 1.97 0.11; Si 1.34 -2.72 -0.43; N 0.13 -0.54 3.13; Si 0.79 1.05 2.92; Si 2.58 -0.32 -1.89; Si -2.95 1.13 0.62; N -2.35 0.62 2.20; Si 1.05 -1.85 2.55; N -1.42 -1.05 -2.91; Si -2.07 1.79 -2.11; Si 1.22 2.56 -2.06; N -1.47 -2.99 -1.09; N -0.47 2.53 -2.43"}}}, "+2": {"mean_from_its_crystal_eV": {"r²SCAN": -0.82, "r²SCAN+rVV10": -1.1, "PBEsol": -0.93}, "mean_from_the_free_atom_eV": {"r²SCAN": -4.93, "r²SCAN+rVV10": -5.44, "PBEsol": -5.54, "HSE06": -5.0, "DD-PBE0": -5.01}, "r²SCAN_lowest_sites": {"cell 1": {"from_its_crystal_eV": -0.31, "charge_correction_in_that_eV": 0.98, "film's_bonds_changed": "none", "neighbours_Å": "N 2.37, N 2.51, N 2.65, N 2.69, N 2.70, N 2.78, N 3.08, N 3.19", "guest's_Bader_charge_e": 1.95, "cell's_moment_μB": 1.0, "guest's_Hirshfeld_moment_μB": 0.38, "atoms_within_3.6_Å_of_the_guest_xyz": "N 1.60 1.59 -0.75; N -1.34 1.99 -0.74; N 0.49 1.99 1.68; N -0.30 0.56 -2.61; N 2.16 -1.39 0.83; N -1.55 -2.21 -0.65; Si -2.48 1.34 0.37; Si 1.31 1.21 -2.49; N -0.20 -2.46 1.85; N 0.82 -0.32 3.06; Si 1.31 2.92 0.42; Si 1.32 -1.83 2.37; Si -0.46 -3.27 0.35; N -3.38 -0.18 -0.12; Si -1.66 1.70 -2.49; Si 1.58 1.21 2.89; Si -3.03 -1.86 0.29"}, "cell 2": {"from_its_crystal_eV": -0.18, "charge_correction_in_that_eV": 0.61, "film's_bonds_changed": {"broken": {"Si–N": 3}, "made": {"Si–N": 3}}, "neighbours_Å": "N 2.19, N 2.20, N 2.44, N 2.54, N 2.63, N 2.86, N 2.92", "guest's_Bader_charge_e": 1.94, "cell's_moment_μB": 1.0, "guest's_Hirshfeld_moment_μB": 0.25, "atoms_within_3.6_Å_of_the_guest_xyz": "N -0.30 -1.57 1.50; N 0.04 -0.11 -2.19; N 0.95 2.04 0.92; N 2.50 -0.44 0.15; N -1.39 0.74 2.10; Si 1.11 1.13 -2.31; N -1.36 -2.22 -1.19; Si -1.42 -0.89 -2.37; N -2.26 1.85 -0.09; Si 2.54 1.25 0.77; Si -0.14 1.87 2.29; Si -1.66 -0.94 2.36; Si -2.94 0.93 1.26; N 0.89 2.77 -1.73; Si -0.36 -3.27 1.17; N -3.14 -0.74 1.54; Si 0.76 3.49 -0.20"}, "cell 3": {"from_its_crystal_eV": -0.99, "charge_correction_in_that_eV": 1.03, "film's_bonds_changed": {"broken": {"Si–N": 1}}, "neighbours_Å": "N 2.21, N 2.40, N 2.53, N 2.60, N 2.83, N 3.08, N 3.19, N 3.21, Si 3.23", "guest's_Bader_charge_e": 2.14, "cell's_moment_μB": 1.0, "guest's_Hirshfeld_moment_μB": 0.03, "lowest_empty_level": {"over_the_film's_valence_edge_eV": 2.03, "share_on_the_guest": 0.45}, "atoms_within_3.6_Å_of_the_guest_xyz": "N 1.11 -1.50 1.18; N -0.86 -0.38 -2.21; N -1.02 -0.21 2.31; N -2.33 -1.16 -0.14; N 1.54 1.31 -1.97; Si -0.14 -1.74 2.28; Si 0.29 0.75 -2.90; N 2.86 1.12 0.11; N 1.50 1.61 2.30; Si -0.13 1.30 2.93; N 0.46 3.17 0.16; Si 1.92 2.45 0.83; N 1.17 -2.21 -2.09; Si -0.43 -2.08 -2.60; Si -2.02 -2.77 -0.24; Si 3.11 0.70 -1.54; N -0.94 -3.15 1.34"}, "cell 4": {"from_its_crystal_eV": -1.81, "charge_correction_in_that_eV": 1.0, "film's_bonds_changed": {"broken": {"Si–N": 7}, "made": {"Si–N": 6}}, "neighbours_Å": "N 2.19, N 2.31, N 2.34, N 2.35, N 2.68, N 3.07", "guest's_Bader_charge_e": 2.06, "cell's_moment_μB": 1.0, "guest's_Hirshfeld_moment_μB": 0.13, "atoms_within_3.6_Å_of_the_guest_xyz": "N 1.27 1.26 1.26; N -2.10 0.43 -0.86; N 0.42 -2.14 0.86; N 1.57 1.07 -1.37; N 1.17 -1.52 -1.87; Si 2.08 2.01 0.03; Si -1.47 -2.43 0.70; Si 1.28 -2.69 -0.53; N 0.07 -0.52 3.02; Si -2.36 -1.26 -1.60; Si 0.73 1.08 2.85; Si 2.50 -0.28 -1.99; Si -3.01 1.10 0.52; Si 1.01 -1.85 2.48; N -2.42 0.63 2.11; N -1.48 -2.75 -1.06; Si -2.11 1.74 -2.20; Si 1.14 2.59 -2.14; N -0.56 2.55 -2.48"}}}, "+3": {"mean_from_its_crystal_eV": {"r²SCAN+rVV10": -0.48, "PBEsol": -0.43}, "mean_from_the_free_atom_eV": {"r²SCAN": -4.33, "r²SCAN+rVV10": -4.82, "PBEsol": -5.04, "HSE06": -4.69, "DD-PBE0": -4.7}, "r²SCAN_lowest_sites": {"cell 1": {"charge_correction_in_that_eV": 1.77, "film's_bonds_changed": {"broken": {"Si–N": 5}, "made": {"Si–N": 5}}, "neighbours_Å": "N 2.12, N 2.21, N 2.26, N 2.41, N 2.92, N 3.16", "guest's_Bader_charge_e": 2.14, "cell's_moment_μB": 0, "lowest_empty_level": {"over_the_film's_valence_edge_eV": 2.22, "share_on_the_guest": 0.46}, "atoms_within_3.6_Å_of_the_guest_xyz": "N -1.49 -1.32 -0.73; N 1.42 0.14 -1.68; N 0.12 0.91 2.07; N -1.53 1.43 -1.20; Si -2.52 -0.16 -1.40; N 1.14 -1.93 1.87; Si 0.74 -0.53 2.92; Si 1.74 1.75 1.84; N 2.44 1.99 0.25; Si 2.99 0.77 -0.89; Si -1.38 -2.99 -0.56; N -0.94 -1.35 2.97; Si -2.76 2.01 -0.08; Si 1.59 -1.20 -2.79; N -2.00 2.41 1.41; Si -1.34 1.58 2.75; N 2.38 0.37 2.58; Si -0.37 -2.73 2.29"}, "cell 2": {"from_its_crystal_eV": -0.47, "charge_correction_in_that_eV": 1.52, "film's_bonds_changed": {"broken": {"Si–N": 3}, "made": {"Si–N": 3}}, "neighbours_Å": "N 2.12, N 2.18, N 2.42, N 2.46, N 2.58, N 2.80, N 3.02", "guest's_Bader_charge_e": 2.1, "cell's_moment_μB": 0, "atoms_within_3.6_Å_of_the_guest_xyz": "N -0.40 -1.51 1.44; N 0.01 0.02 -2.18; N 0.93 2.09 0.80; N 2.44 -0.26 0.06; N -1.41 0.83 2.00; N -1.39 -2.09 -1.24; Si -1.46 -0.77 -2.41; Si -0.17 1.97 2.19; Si -1.72 -0.83 2.31; Si 2.56 1.38 0.76; N -2.29 1.96 -0.17; Si 1.00 1.25 -2.60; Si -2.97 1.04 1.17; Si -0.42 -3.20 1.11; N 0.87 2.81 -1.82; Si -0.01 -3.15 -1.64; N 0.76 -3.46 -0.14; N -3.19 -0.62 1.49; Si 0.42 -1.82 3.06"}, "cell 3": {"from_its_crystal_eV": -0.39, "charge_correction_in_that_eV": 2.08, "film's_bonds_changed": "none", "neighbours_Å": "N 2.16, N 2.46, N 2.54, N 2.64, N 2.83, N 3.06, N 3.15, Si 3.22", "guest's_Bader_charge_e": 2.15, "cell's_moment_μB": 0, "lowest_empty_level": {"over_the_film's_valence_edge_eV": 1.67, "share_on_the_guest": 0.47}, "atoms_within_3.6_Å_of_the_guest_xyz": "N 1.05 -1.49 1.16; N -0.94 -0.34 -2.25; N -1.07 -0.19 2.29; N -2.37 -1.14 -0.18; N 1.48 1.37 -1.99; Si -0.21 -1.73 2.25; Si 0.21 0.83 -2.88; N 2.83 1.15 0.08; N 1.44 1.64 2.28; Si -0.19 1.32 2.92; N 1.11 -2.15 -2.11; Si 1.89 2.48 0.80; N 0.46 3.21 0.09; Si -0.48 -2.04 -2.64; Si -2.07 -2.75 -0.29; Si 3.06 0.74 -1.57; N -0.99 -3.14 1.30"}, "cell 4": {"from_its_crystal_eV": -0.69, "charge_correction_in_that_eV": 2.0, "film's_bonds_changed": {"broken": {"Si–N": 7}, "made": {"Si–N": 6}}, "neighbours_Å": "N 2.17, N 2.24, N 2.28, N 2.37, N 2.59", "guest's_Bader_charge_e": 2.1, "cell's_moment_μB": 0, "atoms_within_3.6_Å_of_the_guest_xyz": "N 1.20 1.15 1.39; N 1.58 1.00 -1.23; N -2.16 0.26 -0.66; N 0.20 -2.15 0.98; N 1.10 -1.59 -1.72; Si 2.06 1.93 0.19; Si 1.18 -2.77 -0.39; Si 2.48 -0.38 -1.84; Si -2.44 -1.36 -1.48; Si 0.66 0.99 2.99; Si -1.49 -2.74 0.81; N -0.01 -0.60 3.20; Si -3.07 0.98 0.70; N -1.54 -2.86 -0.93; Si 0.90 -1.92 2.64; N -0.61 2.42 -2.29; Si 1.11 2.52 -1.99; Si -2.18 1.63 -2.04; N -2.49 0.51 2.28; N -1.59 -1.22 -2.97"}}}}, "doubts": ["Some of these results are doubtful; see the notes after them."], "notes_on_the_results": {"doubts": ["At charge 0 in cell 1, the guest binds to or undoes a flaw of the cell's own (N with 4 bonds), which may hold some of the charge, and may be rarer in a real film.", "At charge 0 in cell 2, the guest binds to or undoes a flaw of the cell's own (N with 4 bonds, Si with 5 bonds), which may hold some of the charge, and may be rarer in a real film.", "At charge 0 in cell 2, the charge may only just stay at the guest, as it didn't in the search's first look, which can have been at another site.", "At charge 0 in cell 3, the guest binds to or undoes a flaw of the cell's own (N with 2 bonds, N with 4 bonds), which may hold some of the charge, and may be rarer in a real film.", "At charge 0 in cell 4, the guest binds to or undoes a flaw of the cell's own (N with 2 bonds, N with 4 bonds, Si with 5 bonds), which may hold some of the charge, and may be rarer in a real film.", "At charge 0 in cell 4, the charge may only just stay at the guest, as it didn't in the search's first look, which can have been at another site.", "At charge 0 in cell 4, the film ends 0.39 eV lower in r²SCAN once the guest is taken out again, and that gain isn't counted.", "At charge +1 in cell 1, the guest binds to or undoes a flaw of the cell's own (N with 4 bonds), which may hold some of the charge, and may be rarer in a real film.", "At charge +1 in cell 2, the guest binds to or undoes a flaw of the cell's own (N with 4 bonds, Si with 5 bonds), which may hold some of the charge, and may be rarer in a real film.", "At charge +1 in cell 3, the guest binds to or undoes a flaw of the cell's own (N with 2 bonds, N with 4 bonds), which may hold some of the charge, and may be rarer in a real film.", "At charge +1 in cell 4, the guest binds to or undoes a flaw of the cell's own (N with 2 bonds, N with 4 bonds, Si with 5 bonds), which may hold some of the charge, and may be rarer in a real film.", "At charge +1 in cell 4, the film ends 0.39 eV lower in r²SCAN once the guest is taken out again, and that gain isn't counted.", "At charge +2 in cell 2, the guest binds to or undoes a flaw of the cell's own (N with 2 bonds, N with 4 bonds), which may hold some of the charge, and may be rarer in a real film.", "At charge +2 in cell 3, in r²SCAN, r²SCAN+rVV10, PBEsol, HSE06 and DD-PBE0, much of the spin lies in the film, away from the guest.", "At charge +2 in cell 3, the guest binds to or undoes a flaw of the cell's own (N with 2 bonds, N with 4 bonds), which may hold some of the charge, and may be rarer in a real film.", "At charge +2 in cell 4, in r²SCAN, r²SCAN+rVV10 and PBEsol, much of the spin lies in the film, away from the guest.", "At charge +2 in cell 4, the guest binds to or undoes a flaw of the cell's own (N with 2 bonds, N with 4 bonds, Si with 5 bonds), which may hold some of the charge, and may be rarer in a real film.", "At charge +2 in cell 4, the film ends 0.39 eV lower in r²SCAN once the guest is taken out again, and that gain isn't counted.", "At charge +3 in cell 1, the guest binds to or undoes a flaw of the cell's own (N with 2 bonds, N with 4 bonds, Si with 5 bonds), which may hold some of the charge, and may be rarer in a real film.", "At charge +3 in cell 2, the guest binds to or undoes a flaw of the cell's own (N with 2 bonds, N with 4 bonds), which may hold some of the charge, and may be rarer in a real film.", "At charge +3 in cell 3, the guest binds to or undoes a flaw of the cell's own (N with 2 bonds, N with 4 bonds), which may hold some of the charge, and may be rarer in a real film.", "At charge +3 in cell 4, the guest binds to or undoes a flaw of the cell's own (N with 2 bonds, N with 4 bonds, Si with 5 bonds), which may hold some of the charge, and may be rarer in a real film.", "At charge +3 in cell 4, the film ends 0.39 eV lower in r²SCAN once the guest is taken out again, and that gain isn't counted."]}, "run_times": ["the guest's starting places, by geometry alone, 4 runs: 12 to 14 s each on 4 vCPUs (AMD EPYC).", "relaxations with a learned potential, and not DFT, 32 runs (113 atoms): 4 to 33 s each on one shared H100.", "relaxations at each charge, in r²SCAN at the searches' cutoff, in our DFT code, 3 runs (113 atoms): 62 to 106 s each on one H200.", "single points in r²SCAN, then r²SCAN+rVV10, then PBEsol, with the search for lower states, in our DFT code, 20 runs (112 to 113 atoms): 47 to 326 s each on 8 vCPUs (AMD EPYC, AMD EPYC 9755, Intel Xeon, Intel Xeon 6975P-C).", "single points in HSE06, then DD-PBE0, with the search for lower states, in our DFT code, 12 runs (112 to 113 atoms): 12 to 27 s each on one H200.", "relaxations of the film with the guest taken out, in r²SCAN at the searches' cutoff, in our DFT code, 4 runs (112 atoms): 173 to 403 s each on 4 vCPUs (AMD EPYC, AMD EPYC 9755, Intel Xeon).", "single points in r²SCAN, with the search for lower states, in our DFT code, 3 runs (112 atoms): 75 to 194 s each on 8 vCPUs (AMD EPYC, AMD EPYC 9755).", "relaxations at each charge, in r²SCAN at the searches' cutoff, in our DFT code, 7 runs (113 atoms): 39 to 422 s each on 4 vCPUs (AMD EPYC, AMD EPYC 9755, Intel Xeon).", "single points in HSE06, then DD-PBE0, with the search for lower states, in our DFT code, 8 runs (113 atoms): 13 to 41 s each on one H100.", "relaxations at each charge, in r²SCAN at the searches' cutoff, in our DFT code (113 atoms): 88 s on one H100.", "the free atom in r²SCAN, in our DFT code (1 atoms): 145 s on 8 vCPUs (AMD EPYC).", "the free atom in r²SCAN+rVV10, in our DFT code (1 atoms): 207 s on 8 vCPUs (AMD EPYC).", "the free atom in PBEsol, in our DFT code (1 atoms): 84 s on 8 vCPUs (AMD EPYC).", "the free atom in HSE06, in our DFT code (1 atoms): 171 s on 8 vCPUs (AMD EPYC).", "the free atom in DD-PBE0, in our DFT code (1 atoms): 124 s on 8 vCPUs (AMD EPYC).", "the guest's own crystal, relaxed in r²SCAN, in our DFT code (2 atoms): 64 s on 8 vCPUs (AMD EPYC).", "the guest's own crystal, relaxed in r²SCAN+rVV10, in our DFT code (2 atoms): 63 s on 8 vCPUs (AMD EPYC).", "the guest's own crystal, relaxed in PBEsol, in our DFT code (2 atoms): 26 s on 8 vCPUs (AMD EPYC)."]}